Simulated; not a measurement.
{"formula": "Co2Pd", "space_group": "Fd-3m", "property": "orbital make-up of the electronic states", "method": {"name": "r²SCAN, with Löwdin's projections of the states", "program": "our DFT code", "known_error": "In our tests on 61 crystals, our DFT code and VASP agreed within 0.05 eV on a centre and 1 point on a share nine times in ten, but another choice of orbitals often changes a share by 10 to 60% of itself, and typically moves a centre by 0.1 eV, or by 0.3 for an early metal's d and 0.7 for a metal's p."}, "notes": ["Our DFT code projects the states on free atoms' orbitals, made orthogonal by Löwdin's method, and our own script averages over energy, so counts and shares are approximate.", "A shell's centre is the mean energy of the middle 80% of its filled states, over all its element's atoms, and its marks are the means around their 10% and 90% points. Its count includes its share of the bonds, so a formally empty shell has one too.", "Energies are from the Fermi level, and states are counted down to −12 eV. A shell may have gaps between its marks, so its centre is a mean and needn't be a level. Weight in a distant band can pull a mark far out, and the centre too.", "Densities of states are of both spins, and are converged to about 5%, except beside narrow peaks and in dips. Those at the Fermi level are averaged over about 0.1 eV, so beside a steep edge they take in its tail.", "The rest of the states lies in shells that aren't named, such as most elements' outer s, or in no orbital, as between the atoms. Most metals' empty p shells aren't projected on, so their neighbours' counts and shares take in part of that weight.", "The remaining notes are on the crystal's structure and ground state.", "r²SCAN puts the magnetic metals Cr, Fe and Co too low in energy beside many of their compounds, so one that has been made can seem unstable, most of all where that element is among its competing phases.", "r²SCAN can give a metal moments that are too large, or that the real one lacks, and can choose the wrong order."], "values": {"filled_shells": {"Co 3d": {"electrons_per_atom": 7.7, "centre_eV": -3.21, "lower_mark_eV": -5.3, "upper_mark_eV": -1.2}, "Pd 4d": {"electrons_per_atom": 9.3, "centre_eV": -3.27, "lower_mark_eV": -5.3, "upper_mark_eV": -1.5}}, "states_at_the_fermi_level_per_eV_per_atom": 0.69, "mean_states_per_eV_per_atom_in_ranges_from_the_fermi_level": {"−1.5 to 0 eV": 0.64, "−0.3 to 0 eV": 0.77, "0 to 0.3 eV": 1.01, "0 to 1.5 eV": 1.07}, "shares_at_the_fermi_level_percent": {"Co 3d": 67, "Pd 4d": 18, "the rest": 15}, "states_at_the_fermi_level_per_eV_per_atom_of_its_element": {"Co 3d": 0.69, "Pd 4d": 0.38}}, "structure": {"origin_choice": 2, "cell": {"a": 6.68}, "sites": [["Co", "16c", 0, 0, 0], ["Pd", "8b", 0.375, 0.375, 0.375]], "relaxed_in": "r²SCAN", "starting_structure": "a calculated one from the Open Quantum Materials Database"}, "ground_state": {"method": "r²SCAN", "program": "our DFT code", "energy_above_hull_meV_per_atom": 32, "magnetic_order": "ferromagnetic"}, "notes_on_the_results": {"notes": ["Within 1.5 eV of the Fermi level the density of states, per eV and atom and averaged over about 0.1 eV, is highest (1.75) at +0.90 eV. It stays above half of that from +0.12 to +1.08 eV. Within 1.5 eV of the Fermi level it is lowest (0.28) at −0.90 eV."]}, "run_times": {"this_property": ["Our DFT code, r²SCAN single point with density of states (6 atoms, 9×9×9 k-mesh, 17×17×17 k-mesh for the density of states, spin-polarised): 42 s on 4 vCPUs (AMD EPYC)."]}}